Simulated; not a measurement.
{"formula": "Tl2OsBr4Cl2", "space_group": "C2/m", "property": "effective masses", "method": {"name": "r²SCAN+rVV10 without spin–orbit coupling or phonons, as the bare bands' conductivity masses, averaged over each edge's carriers at 300 K", "program": "The DFT code and BoltzTraP2 26.3.1"}, "notes": ["A carrier's mass is the harmonic mean over directions.", "The distance to the next band is the least at one k-point, among the states within 0.1 eV of the edge.", "Spin–orbit coupling on its heavy atoms can change the masses markedly.", "The moments are held in their order, which a real crystal may have lost at 300 K. Another order, even of nearly the same energy, can halve or double a heavy mass.", "The remaining notes are on the crystal's structure and ground state.", "Without a U, the gap in r²SCAN+rVV10 of a compound with moments on an open d shell can be several times too narrow.", "The magnetic orders were compared without spin–orbit coupling, which is strong on Os, and can change which is lowest.", "r²SCAN+rVV10 can choose the wrong magnetic order, or give one to a crystal that really has none."], "caution": "Some of these results are doubtful; see the notes after them.", "structure": {"cell": {"a": 11.744, "b": 7.341, "c": 7.486, "beta": 128.86}, "sites": [["Tl", "4i", 0.249, 0, 0.7264], ["Os", "2a", 0, 0, 0], ["Br", "8j", 0.0225, 0.2401, 0.7864], ["Cl", "4i", 0.2495, 0, 0.2821]], "relaxed_in": "r²SCAN+rVV10", "starting_structure": "a calculated one from the Alexandria database"}, "values": {"electron_mass_mₑ": 5.3, "electron_masses_by_direction_mₑ": {"normal to the bc plane": 3.1, "along b": 7.5, "along c": 9.2}, "electron_density_of_states_mass_mₑ": 7.5, "effective_density_of_conduction_states_at_300_K_per_cm3": 5.2e+20, "distance_to_the_next_conduction_band_of_its_spin_eV": 0.0, "hole_mass_mₑ": 3.8, "hole_masses_by_direction_mₑ": {"along b": 3.2, "at 9° from a": 3.5, "at 9° from the normal to the ab plane": 5.3}, "hole_density_of_states_mass_mₑ": 6.0, "effective_density_of_valence_states_at_300_K_per_cm3": 3.7e+20, "distance_to_the_next_valence_band_of_its_spin_eV": 0.39}, "ground_state": {"method": "r²SCAN+rVV10", "program": "dft", "energy_above_hull_meV_per_atom": 0, "magnetic_order": "antiferromagnetic"}, "notes_on_the_results": {"notes": ["The gap of these bands, 0.43 eV, is well under HSE06's, 1.34, so their edges may be other states than the real ones, or have other shapes.", "The magnetic cell is twice as large as the crystal's primitive cell. That folds the bands, so the next band can be the same one, brought from another wavevector."], "on_the_method": {"known_error": "We have no test on magnets or on bands as narrow as its electrons' and holes', whose masses depend strongly on the functional, and whose real carriers often hop as small polarons."}}, "run_times": {"this_property": ["r²SCAN+rVV10 single point with band energies, 5 runs (18 atoms, 192 k-points, spin-polarised): from 41 s (bands at 33 k-points) to 2.9 min (bands at 320 k-points) on 16 vCPUs, summing to 7.2 min.", "BoltzTraP2, band interpolation and Boltzmann transport (18 atoms, 8 bands, 486 irreducible k-points): 3 s on 4 vCPUs (AMD EPYC).", "Together these used 1.9 vCPU-hours."]}}